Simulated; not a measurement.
{"step": "Rh(CH2CHCH2)3* → Rh(CH2CHCH2)2(CH2CHCH)* + H*", "covered_by": "H*, 20 in the cell, or 11.2 a nm²", "face": "Rh(211)", "about": "Part of a network of reactions for the thermal atomic layer deposition of Rh on itself. The slab was cut from the crystal at rev-vdW-DF2's lattice (a = 3.811 Å), and is 8.4 Å thick, with its lowest 50% of atoms held. It has (111) terraces three atoms wide, between (100) steps. In rev-vdW-DF2's tests of this slab with Cl, CO and an adatom, a finer k-mesh than the energies' moved an energy of adsorption by up to 0.02 eV (1.3%), a wider cell (where the site was the same) by 0.006 eV (0.4%), and more held layers by 0.03 eV (1.7%), where the percentages are of those energies' mean size. The clean slab has no moment in rev-vdW-DF2, but r²SCAN+rVV10 has a magnetic state that is 2 meV an atom lower, which isn't used.", "method": "Plane-wave PAW DFT in our DFT code. rev-vdW-DF2 made the structures and vibrations, from starts that learned potentials proposed, and r²SCAN+rVV10, optB88-vdW and RPBE are single points on those structures. optB88-vdW is close kin to rev-vdW-DF2, so their agreement shows little. RPBE has no dispersion, so it binds large fragments too weakly, to the slab and to each other. A star marks what is adsorbed. Energies are electronic, with no zero-point energy unless they say so. PET-MAD ran with D3 dispersion. The slab is Rh120, with its lowest 60 atoms held, in a cell of 1.78 nm² by 25 Å, with a dipole correction. Its k-mesh is 2×2 shifted for structures and 2×2 shifted for energies, which are extrapolated from a Gaussian smearing of 0.2 eV. Each energy had a search for lower electronic states. rev-vdW-DF2's also tested for a magnet, and the other methods have spin only where it found one. In a bond or a structure the slab's atoms are marked (s) and the layer's (l), and z is from the slab's highest atom under the layer alone. Atoms count as bonded within 1.22 times the sum of their covalent radii plus 0.1 Å, and hollows of different stacking aren't told apart. Wavenumbers are with the slab held still, so by the reduced mass the stretch of a bond to one of its atoms is too low, by up to about half where that atom is much the lighter. The layer is held still too, so the stretch of a heavy atom's bond to one of its light atoms can be several times too low. The layer's copies are spectators, and whatever the equation names is added to them. Every structure has that same count, which stay whole on the slab but are arranged anew, and its energy is taken against the layer alone, as its own search arranged it, which needn't be the lowest way. What is added can squeeze the spectators into the rest of a small cell, which can cost more than on a wide face at this coverage. Only a metal atom that is added, bare or in a complex, may bond to spectators, and not if one of its ligands is their like. Any other bond to one counts as another species, and so as another step. Whether such a layer would form, or last at a process's temperature, isn't tested here. Each reactant and product is at its lowest found, in a cell of its own with the whole layer. But Rh(CH2CHCH2)3* was sought by landing the free molecule, so a lower form may lie behind a barrier. A path may pass through such a form, and the values still count from the given one.", "the_layer_alone_in_rev-vdW-DF2": {"copies_by_their_bonds": {"H to 2 Rh": 10, "H to 3 Rh": 10}}, "search": "The learned potential PET-MAD began 18 scans and 40 guesses with the bonds half made, tried tops in 64 further arrangements of the spectators, and refined the lowest. DFT tried 4 of its lowest paths, and a lower one may exist. Moves between sites, of the spectators too, are taken to be faster than the step.", "known_errors": ["Against 15 barriers of small molecules on Ru, Rh, Ir and NiAl, derived from measurements (three are those of functionals that match molecular beams, one of them RPBE), the mean absolute error was 0.41 eV (46% of the mean size) in rev-vdW-DF2, 0.50 (55%) in r²SCAN+rVV10, 0.35 (39%) in optB88-vdW and 0.16 (18%) in RPBE. On average rev-vdW-DF2 put the 7 from the gas 0.56 eV (77%) too low, the 5 splittings on the surface 0.29 eV (31%) too low and the 3 recombinations 0.28 eV (22%) too high. In rev-vdW-DF2, 29 differences between them of over 0.2 eV (0.87 on average) were 58% off, and 86% had the right sign. So rev-vdW-DF2 missed our pass mark (0.2 eV and 25%, with differences under 50% off and 85% right in sign). RPBE met it. Trends between faces are barely tested. No measured case had a halogen, a precursor or a large ligand, or was on Mo or a silicide.", "In all 26 whole reactions that were checked against tabulated enthalpies (of metal halides, carbonyls and RuO₄), all four methods put the way from the gaseous precursor to the film too far uphill, by a mean 1.6 to 1.9 eV a molecule (47% to 57% of the mean size). Their spread doesn't show this error, and how it's shared among the steps is unknown.", "That check is of clean faces. Among spectators only two values were checked, water's binding among O on Ru and CO's barrier to burning among O on Rh (with 0.44 of a layer, against the measured 0.5), and the mean absolute error was 0.18 eV (20% of the mean size) in rev-vdW-DF2, 0.33 (37%) in r²SCAN+rVV10, 0.18 (21%) in optB88-vdW and 0.27 (30%) in RPBE. These are too few for a pass.", "A lower arrangement may exist. A fragment that is no step's reactant has seldom had such a start.", "Of 161 random states and tops on covered faces, a search twice as long from another seed found one lower by over 0.1 eV for 29 (18%), by 1.12 eV at most, and only a higher one for 25. It found one for 1 of the 2 that had none.", "In 14 random cases with no spin in the narrower cells, VASP's r²SCAN+rVV10 gave the saddles' heights over their two ends within 0.008 eV of this program's on average (1.0% of their mean size), and 0.04 eV at worst."], "outcome": "On the lowest proposed path DFT couldn't converge this step's saddle, so the barrier is only an estimate, which may be too high or too low. The top is no stationary point: DFT relaxed it with its reacting coordinates held where PET-MAD's path was highest, and with springs on any other bond within the adsorbate that was about to part. Its distances from the slab were held too, as a first relaxation slid away from that point or was otherwise unsound. ", "top_above_the_reactants_eV": {"clean": {"rev-vdW-DF2": 0.48, "r²SCAN+rVV10": 0.53, "optB88-vdW": 0.54, "RPBE": 0.63}}, "top_above_the_free_molecule_eV": {"clean": {"rev-vdW-DF2": -3.81, "r²SCAN+rVV10": -4.45, "optB88-vdW": -3.62, "RPBE": -1.06}}, "in_rev-vdW-DF2": {"apart": {"Rh(CH2CHCH2)3*": "Rh to 5 Rh; C to 1 Rh (×5); C to 2 Rh; H to 1 Rh; Rh to a spectator's H", "H*": "H to 2 Rh"}, "at_the_top": {"bonds_to_the_slab_Å": {"Rh1–Rh(s)": [2.66, 2.68, 2.69, 2.75, 2.79], "C2–Rh(s)": [2.15], "C5–Rh(s)": [2.1], "C13–Rh(s)": [2.12], "C15–Rh(s)": [2.13], "C18–Rh(s)": [2.07, 2.09], "H20–Rh(s)": [1.62]}, "own_bonds_Å": {"C2–C5": 1.49, "Rh1–C7": 2.2, "C5–C7": 1.5, "Rh1–C10": 2.23, "C10–C13": 1.46, "C13–C15": 1.46, "Rh1–C21": 2.35, "C18–C21": 1.45, "Rh1–C23": 2.19, "C21–C23": 1.41}, "bader_charge_e": -0.27, "bader_charges_e": {"Rh1": 0.28, "C2": -0.14, "C5": -0.07, "C7": -0.11, "C10": -0.09, "C13": -0.07, "C15": -0.1, "C18": -0.2, "C21": -0.07, "C23": -0.08}, "work_function_eV": {"the_layer_alone": 5.7, "with_it": 4.73}, "wavenumbers_cm-1": "815i 48 91 102 110 128 136 160 178 203 224 239 271 304 319 352 361 363 393 395 418 458 498 529 535 573 593 617 644 712 757 861 869 874 902 906 922 929 933 949 956 995 1002 1016 1053 1078 1081 1141 1153 1161 1182 1225 1286 1329 1363 1366 1376 1403 1411 1458 1841 2881 2896 2917 2958 2959 2967 2973 2977 2987 2991 3018 3036 3061 3103", "to_the_nearest_spectators_Å": ["H14–H(l) 2.08", "H22–H(l) 2.47", "C15–H(l) 2.47"]}}, "notes": ["In RPBE the reactant lies above the free molecule at this structure, so barriers and rates from that state mean little there."], "doubts": ["The barrier to getting through the layer from the gas has no estimate here, and may be what limits this step.", "Some of these results are doubtful; see the notes after them."], "notes_on_the_results": {"doubts": ["In rev-vdW-DF2 2 of 4 starts of Rh(CH2CHCH2)3* on the clean face didn't stay as they were. The lowest of those became Rh(CH2CHCH2)2* + CH2CHCH2*, 0.73 eV below the given state, which may be short-lived.", "On PET-MAD 13 of 112 starts of Rh(CH2CHCH2)3* on the clean face broke up, so it may split as it lands. Its state is only the lowest that stayed whole."]}, "run_times": ["a search for a fragment's layers with the learned potential PET-MAD (162 atoms): 3,652 s on 16 vCPUs (AMD EPYC).", "anneals by molecular dynamics, and relaxations with a learned potential, and not DFT (140 atoms): 106 s on one shared H100.", "relaxations with a learned potential, and not DFT (140 atoms): 1 s on one shared H100.", "rev-vdW-DF2 relaxation of a slab in our DFT code, 4 runs (140 atoms): 114 to 231 s each on 16 vCPUs (AMD EPYC).", "rev-vdW-DF2 single point on a slab in our DFT code, with a search for lower electronic states, 4 runs (140 to 165 atoms): 67 to 1,100 s each on 16 vCPUs (AMD EPYC, Intel Xeon).", "a search for a fragment's poses with the learned potential PET-MAD (145 atoms): 4,305 s on 16 vCPUs (Intel Xeon).", "a search for a step's saddles with the learned potential PET-MAD, 2 runs (145 to 165 atoms): 2,057 to 3,057 s each on 16 vCPUs (AMD EPYC, Intel Xeon).", "a search for a fragment's poses among spectators with the learned potential PET-MAD (165 atoms): 2,199 s on 16 vCPUs (Intel Xeon).", "rev-vdW-DF2 search for a saddle and its ends in our DFT code, with the learned potential PET-MAD choosing the steps, 2 runs (165 atoms): 10,557 to 12,760 s each on 16 vCPUs (Intel Xeon).", "r²SCAN+rVV10 single point on a slab in our DFT code, with a search for lower electronic states, 2 runs (140 to 165 atoms): 243 to 578 s each on 16 vCPUs (AMD EPYC, Intel Xeon).", "optB88-vdW single point on a slab in our DFT code, with a search for lower electronic states, 2 runs (140 to 165 atoms): 122 to 177 s each on 16 vCPUs (Intel Xeon).", "RPBE single point on a slab in our DFT code, with a search for lower electronic states, 2 runs (140 to 165 atoms): 71 to 112 s each on 16 vCPUs (AMD EPYC).", "rev-vdW-DF2 relaxation of a held top in our DFT code, with the learned potential PET-MAD choosing the steps, 2 runs (165 atoms): 325 to 683 s each on 16 vCPUs (Intel Xeon).", "rev-vdW-DF2 force constants of an adsorbate by finite differences in our DFT code, 5 runs (165 atoms): 1,592 to 3,851 s each on 16 vCPUs (AMD EPYC, Intel Xeon)."]}